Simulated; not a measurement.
{"formula": "PbBr2", "space_group": "Pnma", "property": "the cohesive energy", "method": {"name": "diffusion Monte Carlo on cohesion, starting from the crystal as relaxed in r²SCAN+rVV10", "program": "QMCPACK 4.4.0; Quantum ESPRESSO 7.5", "as_run": ["QMCPACK calculated the energy by diffusion Monte Carlo, with the nodes of LDA's orbitals, for the structure that r²SCAN+rVV10 relaxed, and moved no atom."], "by_quantity": ["cohesive energy: diffusion Monte Carlo"], "in_general": "Fixed-node diffusion Monte Carlo on LDA's orbitals with ccECP pseudopotentials, extrapolated from two supercells and two time steps, without vibrations or spin–orbit coupling. In our tests this set-up missed twelve simple crystals' measurements without zero-point energy (Goldzak et al., 2022) by 0.05 eV per atom on average and 0.12 at most. r²SCAN's average was 0.06. This set-up missed some compounds of Ti or later groups' metals by up to 0.8. Quantum ESPRESSO gives the crystal's orbitals and size corrections, and QMCPACK its energy. The free atoms are QMCPACK's on PySCF's orbitals, or PySCF's alone for H, Li, Be, Na and Mg. Our own scripts extrapolate the energies.", "caveats": ["In our tests, compounds of Ga, Ge, In, Sn, Pb and Bi, whose pseudopotentials have the outer d shell in the core, were bound from 0.5 eV too strongly to 1.2 too weakly for each such atom, so the cohesive energy of PbBr₂ may be off by up to 0.40 eV per atom, beyond its error.", "Spin–orbit coupling, which is left out, lowers the free atoms by about 0.58 eV per atom, by measured or calculated levels, so the cohesive energy of PbBr₂ is too high by up to about that much, here and in a functional alike.", "The error is that of the walks' statistics and of the extrapolation from two supercells to an endless crystal, with an allowance for the fixed nodes and the pseudopotentials. That allowance, 0.06 eV per atom, mostly cancels between two forms of one formula. But a run scatters by about 0.02, or about its statistical error where that is larger, and such scatter doesn't cancel."]}, "notes": ["QMCPACK calculated the energy by diffusion Monte Carlo, with the nodes of LDA's orbitals, for the structure that r²SCAN+rVV10 relaxed, and moved no atom.", "The error is that of the walks' statistics and of the extrapolation from two supercells to an endless crystal, with an allowance for the fixed nodes and the pseudopotentials. That allowance, 0.06 eV per atom, mostly cancels between two forms of one formula. But a run scatters by about 0.02, or about its statistical error where that is larger, and such scatter doesn't cancel. The statistical error is a chosen aim, which longer walks would lower."], "values": {"cohesive_energy_by_diffusion_Monte_Carlo_in_eV_per_atom": 3.07, "correction_by_diffusion_Monte_Carlo_to_the_cohesive_energy_in_eV_per_atom": null}, "structure": {"cell": {"a": 8.004, "b": 4.725, "c": 9.581}, "sites": [["Pb", "4c", 0.2344, 0.25, 0.0895], ["Br", "4c", 0.0172, 0.25, 0.8384], ["Br", "4c", 0.1419, 0.25, 0.4206]], "relaxed_in": "r²SCAN+rVV10", "starting_structure": "a measured one from the Crystallography Open Database"}, "notes_on_the_results": {"notes": ["Cohesive energy by diffusion Monte Carlo: 3.07 ± 0.08 eV per atom, from free atoms with the same pseudopotentials, without zero-point motion.", "r²SCAN+rVV10 itself gives 3.08 eV per atom. The difference, −0.01, doesn't count as a correction, since this set-up may have a larger error for such a compound.", "The walks were in supercells of 12 and 48 atoms at a time step of 0.025 Ha⁻¹, and in the smaller at 0.05 too. Their cohesive energies were first corrected in LDA, by −0.278 and +0.000 eV per atom for their k-points, and by −0.440 and −0.110 for their size, after Kwee, Zhang and Krakauer (2008). The extrapolation to an endless crystal then changes the larger's by +0.026, and that to no time step by +0.027. The walks' statistics alone give an error of 0.028. In our tests, compounds of Ga, Ge, In, Sn, Pb and Bi, whose pseudopotentials have the outer d shell in the core, were bound from 0.5 eV too strongly to 1.2 too weakly for each such atom, so the cohesive energy of PbBr₂ may be off by up to 0.40 eV per atom, beyond its error. Spin–orbit coupling, which is left out, lowers the free atoms by about 0.58 eV per atom, by measured or calculated levels, so the cohesive energy of PbBr₂ is too high by up to about that much, here and in a functional alike."], "on_the_method": {"uncertainty_of_the_calculation": {"cohesive energy": "0.08 eV per atom"}}}, "run_times": {"this_calculation": ["Quantum ESPRESSO, LDA ground states without and with the KZK finite-size correction (12 atoms, 32 k-points, 140 Ry cutoff): 2.3 min on 16 vCPUs (Intel Xeon)."]}}